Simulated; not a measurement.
{"property": "binding energies and charge levels of a defect pair", "host": "α-quartz SiO₂", "formula": "SiO2", "space_group": "P3_221", "defect": "As on a site of Si next to S on a site of O", "symbol": "As_Si–S_O", "method": "The defects' values and the gaps are calculated by DFT, and not measured. The main ones are the hybrid HSE06's, with PBE0's and r²SCAN's beside them where those were obtained. The program is the DFT code, a plane-wave PAW code, at 420 eV, with one mean-value k-point in each supercell. In every functional the cell is held at r²SCAN's lattice, and the host's sites and the distances between them are r²SCAN's. At each charge r²SCAN relaxed many starts in the small cell (sites, bonds made or broken, spins and random moves), and the best of those in the main cell. HSE06 then relaxed the best few at the charges that might be stable, with further starts where a carrier might settle on one atom. PBE0, whose gap is wider, relaxed HSE06's lowest states again. Charged cells have Kumagai and Oba's correction (Phys. Rev. B 89, 195205), by our own code, with the static permittivity. Band edges are the perfect crystal's in the same functional, a hybrid's from a coarse mesh plus r²SCAN's change to a fine one, and they aren't shifted to the measured gap. As a check of the size, r²SCAN's lowest structures were relaxed again in the large cell. There is no spin–orbit coupling, dispersion term or vibrational energy. Each run's spin is collinear and fixed. Open shells with no net spin were tried only on dangling bonds in a covalent crystal, or where some moments had turned over by themselves. Holes on separate anions were mostly tried only with parallel spins, so their net spin is undecided.", "known_error": "Against 60 measured levels of pairs, most of them in Si and none a deep one in an oxide, this method's HSE06 missed by 0.09 eV on average and by at most 0.42, so close levels or spins may be in the wrong order, and 14 of the 60 came out metastable or at or beyond a band's edge. Against 18 measured binding energies HSE06 missed by 0.21 eV on average and by at most 0.74, nearly always binding too strongly. Other functionals' values weren't checked against measurements. Levels in wide-gap oxides and nitrides are probably less sure, since they move with the share of exact exchange. The large cell moved about 95% of r²SCAN's levels and bindings by 0.09 eV or less, though it tends to move a layered host's further. Searching 61 defects again, with three times the random moves, found a lower state in HSE06 for 5 of them, by 0.2 to 0.5 eV, and at 7 of 183 stable charges.", "definitions": "The two parts are nearest neighbours of their kinds of site, and an interstitial lies beside its partner or on an atom beside it. A binding energy is the separate parts' energy less the pair's, so it's positive where they attract. At a fixed charge the parts share it in the cheapest way that their counted states allow, which may leave a hole (h⁺) or an electron (e⁻) to the crystal. At a given Fermi level each has its own stable charge, and electrons come and go at that level. A neutral defect is the lowest of its neutral state and its charged ones with their carriers given to the crystal, at the band's edge or self-trapped. Each charge has the lowest sites, shape and spin that were found for it, so a level may join states on unlike sites. Levels are thermodynamic. Stable charges, structures and unlabelled values are HSE06's. A level at or just beyond an edge is of a localised state, and may lie inside the real gap, above all where HSE06's is too narrow. Another functional's values are for the same charges, from its own valence band, and may lie outside its own gap. They're left out where no such state was obtained in it, or its lowest isn't counted. A state isn't counted if a carrier has over 30% of its weight spread on the far half of the atoms, so shallow, hydrogen-like levels are missing, and such a donor or acceptor shows as charged across the gap. Nor is one in which the host breaks down at an extreme charge, by joining its anions with more holes than the parts bring or by further atoms leaving their sites, though most that have a milder charge's shape do count, as do most pairs with v_O at +2. Such states weren't searched in full. A state's energy is its cell's less the perfect cell's, with its electrons exchanged at the valence band's top and no reservoir for its atoms. Its nearest atoms are in Å from its middle. An atom's moment is the spin in its share of the cell, which can be a neighbour's dangling bond's. A small v is a vacancy.", "notes_with_values_in_HSE06_unless_they_name_another_method": ["Some of these results are doubtful; see the notes after them."], "band_gap_eV": {"HSE06": 7.78, "PBE0": 8.55, "r2SCAN": 6.6}, "binding_energies": {"at_fixed_charge": [{"reaction": "As_Si(+1) + S_O(0) → As_Si–S_O(+1)", "binding_eV": {"HSE06": 1.0, "PBE0": 1.0, "r2SCAN": 1.02, "r2SCAN_in_the_large_cell": 1.04}}, {"reaction": "As_Si(0) + S_O(0) → As_Si–S_O(0)", "binding_eV": {"HSE06": 1.16, "PBE0": 1.16, "r2SCAN": 1.14, "r2SCAN_in_the_large_cell": 1.13}}, {"reaction": "As_Si(-1) + S_O(0) → As_Si–S_O(-1)", "binding_eV": {"HSE06": 1.19, "PBE0": 1.19, "r2SCAN": 1.22, "r2SCAN_in_the_large_cell": 1.17}}], "by_fermi_level_in_HSE06": [{"fermi_level": "the valence band's top", "reaction": "As_Si(+1) + S_O(+2) + 2 e⁻ → As_Si–S_O(+1)", "doubt": "Undecided, since in HSE06 it would move by +0.4 eV with the rearranged states that aren't counted.", "binding_eV": {"HSE06": -0.6}}, {"fermi_level": "mid-gap", "reaction": "As_Si(+1) + S_O(0) → As_Si–S_O(+1)", "binding_eV": {"HSE06": 1.0}}, {"fermi_level": "the conduction band's bottom", "reaction": "As_Si(-1) + S_O(0) → As_Si–S_O(-1)", "binding_eV": {"HSE06": 1.19}}], "between_neutral_defects_in_HSE06": {"binding_eV": {"HSE06": 1.16}, "with_their_carriers_in_the_crystal": []}}, "stable_charges_in_HSE06": [1, 0, -1], "charge_transition_levels": [{"transition": "(+1/0)", "above_valence_band_eV": {"HSE06": 4.28, "PBE0": 4.68, "r2SCAN": 3.32, "r2SCAN_in_the_large_cell": 3.33}, "below_conduction_band_in_HSE06_eV": 3.5}, {"transition": "(0/-1)", "above_valence_band_eV": {"HSE06": 4.3, "PBE0": 4.69, "r2SCAN": 3.41, "r2SCAN_in_the_large_cell": 3.5}, "below_conduction_band_in_HSE06_eV": 3.48}], "parts_alone": {"As_Si": {"stable_charges_in_HSE06": [1, -1], "charge_transition_levels": [{"transition": "(+1/-1)", "above_valence_band_eV": {"HSE06": 4.39, "PBE0": 4.78, "r2SCAN": 3.46, "r2SCAN_in_the_large_cell": 3.47}, "below_conduction_band_in_HSE06_eV": 3.39}], "levels_of_metastable_charges_between": [{"transition": "(+1/0)", "above_valence_band_eV": {"HSE06": 4.45, "PBE0": 4.84, "r2SCAN": 3.43, "r2SCAN_in_the_large_cell": 3.41}, "below_conduction_band_in_HSE06_eV": 3.34}, {"transition": "(0/-1)", "above_valence_band_eV": {"HSE06": 4.33, "PBE0": 4.72, "r2SCAN": 3.5, "r2SCAN_in_the_large_cell": 3.53}, "below_conduction_band_in_HSE06_eV": 3.45}]}, "S_O": {"stable_charges_in_HSE06": [2, 1, 0], "charge_transition_levels": [{"transition": "(+2/+1)", "above_valence_band_eV": {"HSE06": 0.05, "PBE0": 0.44, "r2SCAN": -0.95, "r2SCAN_in_the_large_cell": -1.18}, "below_conduction_band_in_HSE06_eV": 7.74}, {"transition": "(+1/0)", "above_valence_band_eV": {"HSE06": 1.55, "PBE0": 1.94, "r2SCAN": 0.78, "r2SCAN_in_the_large_cell": 0.77}, "below_conduction_band_in_HSE06_eV": 6.23}], "levels_at_or_just_beyond_an_edge_in_HSE06": [{"transition": "(0/-1)", "above_valence_band_eV": {"HSE06": 8.1, "PBE0": 8.5, "r2SCAN": 7.15, "r2SCAN_in_the_large_cell": 7.15}, "below_conduction_band_in_HSE06_eV": -0.31, "below_conduction_band_in_PBE0_eV": 0.05}]}}, "states": [{"method": "HSE06", "charge": 4, "stable_for_fermi_levels_eV": null, "net_spin_μB": 1, "structure": "One As lies between the sites, with 3 O at 1.67 to 2.03 Å. One S lies between the sites, with 2 O at 1.52 to 1.54 Å. A 2-fold site of O is empty, 3.51 Å from the As and 1.25 Å from the S. A 4-fold site of Si is empty, 2.30 Å from the As and 1.39 Å from the S. The two empty sites are 1.62 Å apart. Those two atoms are 3.52 Å apart. Its largest moments, in μB, are 0.63 on S, 0.14 on O and 0.13 on O.", "energy_eV": {"HSE06": -4552.279}, "of_which_Kumagai_Oba_correction_eV": 5.918}, {"method": "HSE06", "charge": 3, "stable_for_fermi_levels_eV": null, "net_spin_μB": 0, "structure": "One S lies between the sites, with 2 O at 1.58 to 1.62 Å and 1 Si at 2.51 Å. One As lies between the sites, with 3 O at 1.67 to 2.18 Å. A 4-fold site of Si is empty, 1.49 Å from the S and 2.23 Å from the As. A 2-fold site of O is empty, 1.08 Å from the S and 3.45 Å from the As. The two empty sites are 1.62 Å apart. Those two atoms are 3.54 Å apart.", "energy_eV": {"HSE06": -4552.576}, "of_which_Kumagai_Oba_correction_eV": 3.557}, {"method": "HSE06", "charge": 2, "stable_for_fermi_levels_eV": null, "net_spin_μB": 1, "structure": "One As lies on a 4-fold site of Si, with 3 O at 1.66 to 1.67 Å and 1 S at 2.20 Å. One S lies 0.75 Å from a 2-fold site of O, with 1 As at 2.20 Å, 1 Si at 2.25 Å and 2 O at 2.75 to 2.78 Å. Those two atoms are 2.20 Å apart. Its largest moments, in μB, are 0.78 on S.", "energy_eV": {"HSE06": -4552.521}, "of_which_Kumagai_Oba_correction_eV": 1.726}, {"method": "HSE06", "charge": 1, "stable_for_fermi_levels_eV": [0.0, 4.28], "net_spin_μB": 0, "structure": "One S lies 0.70 Å from a 2-fold site of O, with 1 As at 2.09 Å, 1 Si at 2.14 Å and 1 O at 2.74 Å. One As lies on a 4-fold site of Si, with 3 O at 1.67 to 1.69 Å and 1 S at 2.09 Å. Those two atoms are 2.09 Å apart.", "energy_eV": {"HSE06": -4552.697}, "of_which_Kumagai_Oba_correction_eV": 0.505, "nearest_atoms": ["S -0.53 -0.59 0.68", "As 0.53 0.59 -0.68", "O -0.10 2.07 -1.17", "O 2.06 0.91 -0.06", "O 0.68 -0.33 -2.09", "Si -2.33 0.40 1.26"], "next_state_found": {"method": "HSE06", "higher_by_eV": {"HSE06": 0.06}, "net_spin_μB": 0, "structure": "One S lies 0.67 Å from a 2-fold site of O, with 1 As at 2.08 Å and 1 Si at 2.16 Å. One As lies on a 4-fold site of Si, with 3 O at 1.67 to 1.68 Å and 1 S at 2.08 Å. Those two atoms are 2.08 Å apart."}}, {"method": "HSE06", "charge": 0, "stable_for_fermi_levels_eV": [4.28, 4.3], "net_spin_μB": 1, "structure": "One As lies on a 4-fold site of Si, with 3 O at 1.74 to 1.79 Å and 1 S at 2.34 Å. One S lies 0.89 Å from a 2-fold site of O, with 1 Si at 2.07 Å and 1 As at 2.34 Å. Those two atoms are 2.34 Å apart. Its largest moments, in μB, are 0.43 on S, 0.28 on As and 0.18 on O.", "energy_eV": {"HSE06": -4548.416}, "of_which_Kumagai_Oba_correction_eV": 0, "nearest_atoms": ["As 0.43 0.79 0.74", "S -0.43 -0.79 -0.74", "O -0.28 2.27 0.16", "O -0.67 0.40 2.04", "O 1.74 1.48 1.75", "Si 1.36 -1.75 -1.17", "O 0.81 -3.12 -1.79"], "next_state_found": {"method": "HSE06", "higher_by_eV": {"HSE06": 0.07}, "net_spin_μB": 1, "structure": "One S lies between the sites, with 1 Si at 2.07 Å and 1 As at 2.32 Å. One As lies on a 4-fold site of Si, with 3 O at 1.74 to 1.80 Å and 1 S at 2.32 Å. A 2-fold site of O is empty, 1.09 Å from the S and 1.57 Å from the As. Those two atoms are 2.32 Å apart. Its largest moments, in μB, are 0.43 on S, 0.27 on As and 0.17 on O."}}, {"method": "HSE06", "charge": -1, "stable_for_fermi_levels_eV": [4.3, 7.78], "net_spin_μB": 0, "structure": "One As lies 0.67 Å from a 4-fold site of Si, with 3 O at 1.81 to 1.98 Å and 1 S at 2.27 Å. One S lies 0.55 Å from a 2-fold site of O, with 1 Si at 2.07 Å and 1 As at 2.27 Å. Those two atoms are 2.27 Å apart.", "energy_eV": {"HSE06": -4544.114}, "of_which_Kumagai_Oba_correction_eV": 0.211, "nearest_atoms": ["As 0.47 0.64 -0.81", "S -0.47 -0.64 0.81", "O 0.30 -0.69 -2.03", "O -1.28 1.28 -1.27", "O 2.15 -0.21 -0.21", "Si -2.41 -0.09 1.30", "O -2.58 1.31 -3.51"], "next_state_found": {"method": "HSE06", "higher_by_eV": {"HSE06": 0.05}, "net_spin_μB": 0, "structure": "One As lies 0.70 Å from a 4-fold site of Si, with 3 O at 1.82 to 1.97 Å and 1 S at 2.26 Å. One S lies 0.57 Å from a 2-fold site of O, with 1 Si at 2.07 Å and 1 As at 2.26 Å. Those two atoms are 2.26 Å apart."}}, {"method": "HSE06", "charge": -2, "stable_for_fermi_levels_eV": null, "net_spin_μB": 1, "structure": "One As lies 0.87 Å from a 4-fold site of Si, with 3 O at 1.86 to 2.03 Å. One S lies 0.56 Å from a 2-fold site of O, with 1 Si at 1.98 Å. Those two atoms are 2.69 Å apart. Its largest moments, in μB, are 0.61 on As and 0.12 on S.", "energy_eV": {"HSE06": -4535.802}, "of_which_Kumagai_Oba_correction_eV": 1.138}, {"method": "HSE06", "charge": -3, "stable_for_fermi_levels_eV": null, "net_spin_μB": 0, "structure": "One As lies between the sites, with 2 O at 1.82 to 1.83 Å and 1 Si at 2.48 Å. One S lies 0.94 Å from a 2-fold site of O, with 1 Si at 1.99 Å. A 4-fold site of Si is empty, 1.65 Å from the As and 2.23 Å from the S. Those two atoms are 3.17 Å apart.", "energy_eV": {"HSE06": -4527.305}, "of_which_Kumagai_Oba_correction_eV": 2.631}], "search": {"charges_tried": [-3, -2, -1, 0, 1, 2, 3, 4, 5], "r2SCAN_relaxations_in_the_small_cell": 570, "r2SCAN_relaxations_in_the_main_cell": 71, "HSE06_relaxations": 33}, "host_crystal": {"lattice": "relaxed in r²SCAN", "primitive_cell_Å": ["4.9208 0.0000 0.0000", "-2.4604 4.2615 0.0000", "0.0000 0.0000 5.4165"], "atoms_Å": ["Si 2.3079 0.0000 3.6110", "Si -1.1539 1.9987 1.8055", "Si 1.3064 2.2628 0.0000", "O -1.0889 3.1153 2.9720", "O 0.3069 1.7608 1.1665", "O 0.7820 3.6469 4.7775", "O 3.2424 0.6146 2.4444", "O 1.3715 1.1462 4.2499", "O 2.7673 2.5007 0.6389"], "static_permittivity_in_r2SCAN_xx_yy_zz": [4.4, 4.4, 4.6], "supercells": {"small": {"atoms": 72, "nearest_image_Å": 10.1}, "main": {"atoms": 144, "nearest_image_Å": 13, "matrix": [[-2, 1, 0], [-2, -3, 0], [2, 1, 2]], "k_point": [0.23, -0.23, -0.25]}, "large": {"atoms": 288, "nearest_image_Å": 16.9}}}, "notes_on_the_results": {"notes_with_values_in_HSE06_unless_they_name_another_method": ["As_Si–S_O(-3) has a state in which atoms of the host have left their sites to take the further electrons, which isn't counted. It would lie under the more positive charges for a Fermi level above 7.52 eV.", "As_Si–S_O(+3) has a state in which atoms of the host have joined or left their sites, which isn't counted, whether the host or a guest holds the further holes. It would lie under the less positive charges for a Fermi level below 0.51 eV.", "As_Si–S_O(+4) has a state in which atoms of the host have joined or left their sites, which isn't counted, whether the host or a guest holds the further holes. It would lie under the less positive charges for a Fermi level below 0.41 eV.", "As_Si–S_O(+5) has a state in which atoms of the host have joined or left their sites, which isn't counted, whether the host or a guest holds the further holes. It would lie under the less positive charges for a Fermi level below 0.12 eV.", "S_O(+2) moves, in r²SCAN, by +0.23 eV in the large cell, so its energy isn't converged with the size.", "As the cell gives it, S_O would also take the charge -2 within 0.3 eV of the conduction band. That isn't counted, as those electrons may be the host's own, and so may those of any level as near to that band.", "S_O(-2) has a state in which atoms of the host have left their sites to take the further electrons, which isn't counted. It would lie under the more positive charges for a Fermi level above 7.66 eV.", "S_O(+2) has a state in which atoms of the host have joined or left their sites, which isn't counted, whether the host or a guest holds the further holes. It would lie under the less positive charges for a Fermi level below 0.45 eV. The state that is given lies 0.40 eV above it.", "S_O(+3) has a state in which atoms of the host have joined or left their sites, which isn't counted, whether the host or a guest holds the further holes. It would lie under the less positive charges for a Fermi level below 0.45 eV.", "S_O(+4) has a state in which atoms of the host have joined or left their sites, which isn't counted, whether the host or a guest holds the further holes. It would lie under the less positive charges for a Fermi level below 0.17 eV."]}, "run_times": ["search of many r²SCAN relaxations, four at a time, in the small cell, 12 runs (72 atoms): 635 to 1,811 s each on 16 vCPUs (AMD EPYC, Intel Xeon).", "r²SCAN relaxation, in the main cell, 75 runs: 29 to 302 s each on 8 vCPUs (AMD EPYC, Intel Xeon).", "HSE06 band edges, in the primitive cell (9 atoms): 14 s on 32 vCPUs (AMD EPYC).", "r²SCAN band edges, in the primitive cell, 2 runs (9 atoms): 5 to 16 s each on 32 vCPUs (AMD EPYC).", "HSE06 relaxation, in the main cell, 34 runs: 5 to 14 s each on one H100.", "r²SCAN relaxation, in the large cell: 27 s on 32 vCPUs (AMD EPYC).", "r²SCAN relaxation, in the large cell, 4 runs: 6 to 9 s each on one H100.", "PBE0 relaxation, in the main cell, 5 runs: 5 to 8 s each on one H100.", "PBE0 band edges, in the primitive cell (9 atoms): 12 s on 32 vCPUs (AMD EPYC)."]}